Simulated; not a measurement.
{"formula": "YGe3", "space_group": "Cmcm", "property": "Raman spectrum", "method": {"name": "harmonic modes at Γ, from force constants by perturbation theory in r²SCAN", "program": "The DFT code, with our own scripts for the modes and their symmetries", "known_error": "In our tests on 8 metals, half of 23 measured Raman lines were met within 2.1%, but three were 13 to 15% off."}, "notes": ["Only a few kinds of bond are examined in naming a mode's motion, so it may also stretch others.", "The lines' areas aren't calculated.", "The k-points can move a metal's low modes far: in our tests a denser mesh raised one by half in one metal, and made a large imaginary one real in another."], "caution": "Some of these results are doubtful; see the notes after them.", "structure": {"cell": {"a": 4.017, "b": 21.13, "c": 3.896}, "sites": [["Y", "4c", 0, 0.0838, 0.25], ["Ge", "4c", 0, 0.4622, 0.25], ["Ge", "4c", 0, 0.6904, 0.25], ["Ge", "4c", 0, 0.8074, 0.25]], "relaxed_in": "r²SCAN", "starting_structure": "a calculated one from the Materials Project"}, "values": {"lines_allowed_by_symmetry": 12, "strongest_line_cm-1": null, "strongest_line_percent_of_area": null, "strongest_line_efficiency_1e-9_per_cm_per_sr": null, "total_efficiency_1e-9_per_cm_per_sr": null, "lines": [{"frequency_cm-1": 56, "symmetry": "B1g", "kinetic_energy_and_motion": "Ge 100%; stretches Ge–Ge"}, {"frequency_cm-1": 65, "symmetry": "B3g", "kinetic_energy_and_motion": "Ge 98%"}, {"frequency_cm-1": 84, "symmetry": "B1g", "kinetic_energy_and_motion": "Ge 73%, Y 27%"}, {"frequency_cm-1": 108, "symmetry": "B1g", "kinetic_energy_and_motion": "Ge 81%, Y 19%"}, {"frequency_cm-1": 109, "symmetry": "B3g", "kinetic_energy_and_motion": "Ge 66%, Y 34%; stretches Ge–Ge"}, {"frequency_cm-1": 117, "symmetry": "Ag", "kinetic_energy_and_motion": "Ge 100%"}, {"frequency_cm-1": 142, "symmetry": "B3g", "kinetic_energy_and_motion": "Y 54%, Ge 46%"}, {"frequency_cm-1": 144, "symmetry": "Ag", "kinetic_energy_and_motion": "Y 91%"}, {"frequency_cm-1": 186, "symmetry": "B1g", "kinetic_energy_and_motion": "Y 54%, Ge 46%"}, {"frequency_cm-1": 210, "symmetry": "Ag", "kinetic_energy_and_motion": "Ge 99%; stretches Ge–Ge"}, {"frequency_cm-1": 244, "symmetry": "B3g", "kinetic_energy_and_motion": "Ge 90%; stretches Ge–Ge"}, {"frequency_cm-1": 257, "symmetry": "Ag", "kinetic_energy_and_motion": "Ge 92%; stretches Ge–Ge"}], "optical_modes_by_where_symmetry_allows_them": {"Raman": "4Ag + 4B1g + 4B3g", "infrared": "3B1u + 3B2u + 3B3u"}}, "ground_state": {"method": "r²SCAN", "program": "dft", "energy_above_hull_meV_per_atom": 43, "magnetic_order": "none"}, "notes_on_the_results": {"notes": ["In r²SCAN the crystal has no gap, so any laser would be in resonance.", "A separate calculation of its harmonic spectrum, by frozen waves, found no imaginary mode at its own wavevectors."]}, "run_times": {"this_property": ["r²SCAN DFPT Γ-point phonons with their ground state (8 atoms, 528 k-points): 13 min on 16 vCPUs (AMD EPYC)."]}}